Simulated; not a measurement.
{"formula": "Y6CrSi2S14", "space_group": "P1", "property": "altermagnetism and spin splitting", "method": {"name": "r²SCAN", "program": "dft", "known_error": "Its classing of a given order agreed with a second analysis for all 137 antiferromagnets in our tests, so it is as sure as the calculated order and structure."}, "notes": ["The remaining notes are on the crystal's structure and ground state.", "r²SCAN can choose the wrong magnetic order, or give one to a crystal that really has none."], "caution": "The crystal's structure or ground state is in some doubt; see the notes after the results.", "structure": {"cell": {"a": 5.683, "b": 9.769, "c": 9.865, "alpha": 60.6, "beta": 89.62, "gamma": 89.98}, "sites": [["Y", "1a", 0, 0, 0], ["Y", "1a", 0.0005, 0.8987, 0.5878], ["Y", "1a", 0.0033, 0.482, 0.0967], ["Y", "1a", 0.5025, 0.3586, 0.8635], ["Y", "1a", 0.5047, 0.2547, 0.4543], ["Y", "1a", 0.506, 0.7696, 0.3579], ["Cr", "1a", 0.286, 0.1279, 0.2236], ["Si", "1a", 0.4123, 0.7951, 0.8936], ["Si", "1a", 0.9196, 0.4588, 0.5586], ["S", "1a", 0.0348, 0.2906, 0.9669], ["S", "1a", 0.0514, 0.2166, 0.3781], ["S", "1a", 0.0524, 0.8857, 0.3181], ["S", "1a", 0.2645, 0.0223, 0.7516], ["S", "1a", 0.2638, 0.7126, 0.1195], ["S", "1a", 0.2651, 0.6489, 0.8116], ["S", "1a", 0.2884, 0.4617, 0.5567], ["S", "1a", 0.5184, 0.3713, 0.1373], ["S", "1a", 0.5206, 0.0403, 0.0701], ["S", "1a", 0.5367, 0.9632, 0.4857], ["S", "1a", 0.7699, 0.2315, 0.701], ["S", "1a", 0.7703, 0.6071, 0.6378], ["S", "1a", 0.7733, 0.5415, 0.3327], ["S", "1a", 0.7815, 0.7922, 0.8972]], "relaxed_in": "r²SCAN", "starting_structure": "a calculated one from the Materials Project"}, "values": {"is_altermagnet": false, "largest_spin_moment_within_a_sphere_μB": 3.29}, "ground_state": {"method": "r²SCAN", "program": "dft", "energy_above_hull_meV_per_atom": 0, "magnetic_order": "antiferromagnetic"}, "notes_on_the_results": {"notes": ["In the calculated order, spins are opposed in all of the Cr–Cr pairs at 5.68 Å. The real crystal's pattern can be another.", "It isn't an altermagnet, since a translation takes one spin's atoms to the other's, which makes the two spins' bands the same at every k-point. None of the orders that were searched is one.", "The remaining notes are on the crystal's structure and ground state.", "The crystal's relaxation began in space group P3 with 23 atoms in the primitive cell, and didn't keep that symmetry.", "Without a U, the gap in r²SCAN of a compound with moments on an open d shell can be several times too narrow."]}}